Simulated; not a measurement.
{"formula": "Ti2CrAl", "space_group": "P4/mmm", "property": "altermagnetism and spin splitting", "method": {"name": "r²SCAN", "program": "dft", "known_error": "Its classing of a given order agreed with a second analysis for all 137 antiferromagnets in our tests, so it is as sure as the calculated order and structure."}, "notes": ["The remaining notes are on the crystal's structure and ground state.", "r²SCAN puts the magnetic metals Cr, Fe and Co too low in energy beside many of their compounds, so one that has been made can seem unstable, most of all where that element is among its competing phases.", "r²SCAN can give a metal moments that are too large, or that the real one lacks, and can choose the wrong order."], "caution": "The crystal's structure or ground state is in some doubt; see the notes after the results.", "values": {"is_altermagnet": false, "largest_spin_moment_within_a_sphere_μB": 1.1}, "structure": {"cell": {"a": 3.14, "c": 6.129}, "sites": [["Ti", "2g", 0, 0, 0.2259], ["Cr", "1c", 0.5, 0.5, 0], ["Al", "1d", 0.5, 0.5, 0.5]], "relaxed_in": "r²SCAN", "starting_structure": "a calculated one from the Alexandria database"}, "ground_state": {"method": "r²SCAN", "program": "dft", "energy_above_hull_meV_per_atom": 54, "magnetic_order": "antiferromagnetic"}, "notes_on_the_results": {"notes": ["In the calculated order, spins are parallel out to 4.44 Å, and opposed in all of the Cr–Cr pairs at 6.13 Å and in none at 6.28 Å. The real crystal's pattern can be another.", "It isn't an altermagnet, since a translation takes one spin's atoms to the other's, which makes the two spins' bands the same at every k-point. None of the orders that were searched is one.", "The remaining notes are on the crystal's structure and ground state.", "Another structure of this formula, one from the Materials Project in space group F-43m, lies 38 meV per atom below the crystal."]}}